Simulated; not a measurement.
{"formula": "Au4InSn2Bi", "space_group": "I4/mmm", "property": "relaxed structure and formation energy", "method": {"name": "r²SCAN", "program": "our DFT code", "known_error": "On alloys and other crystals with few anions or none in our tests, it missed measured formation enthalpies by 0.05 eV per atom and volumes by 1.5% on average. Its competing phases and elements may have used any of our builds. Put on one zero, their energies agreed within 0.13 meV per atom in nine of ten, but about one magnetic run in fifty ended in another state."}, "notes": ["A learned potential took the relaxation's first steps, and DFT finished it. No distortion of lower symmetry was looked for, except any that an order of spins or orbitals brings, so the crystal may be unstable against one.", "The values with spin–orbit coupling rest on a further run, with no atom moved. All the others leave it out. In our tests on six compounds, our DFT code and VASP differed by 0.01 eV per atom on average in the coupling's effect on the formation energy.", "The hull is built from a list of measured and predicted phases of these elements, in the same method. Most of those were relaxed by a learned potential and then loosely by DFT, which in a few left the potential's cell as it was.", "In our tests the cohesive energies of 22 transition metals missed by 0.4 eV per atom on average, and a compound carries its elements' errors in proportion.", "Without spin–orbit coupling, which lowers free atoms of Tl, Pb, Bi and Po, the cohesive energy is too high.", "The states at the Fermi level are averaged over about 0.1 eV.", "A label such as Au1 counts that element's sites, in the structure's order.", "Our list of phases has no other structure of this formula, so none was compared.", "r²SCAN puts grey tin, the reference for Sn, about 0.1 eV per atom too far below white tin, the metal (against the real difference in Mehl et al., arXiv:2010.07168). So a metal's formation energy can be about 0.1 eV too high for each Sn atom, as our fit to measured intermetallics also finds, with a wide scatter. That changes its energy above the hull only where elemental Sn is a competing phase."], "values": {"formation_energy_eV_per_atom": -0.086, "energy_above_hull_meV_per_atom": 58, "cohesive_energy_eV_per_atom": 3.2, "band_gap_eV": 0.0, "states_at_fermi_level_per_eV_per_atom": 0.38, "unenhanced_sommerfeld_coefficient_mJ_per_K2_per_mol_of_atoms": 0.91, "density_g_per_cm3": 11.84, "volume_Å3_per_atom": 23.65, "magnetic_order": "none", "formation_energy_with_spin_orbit_eV_per_atom": -0.069, "band_gap_with_spin_orbit_eV": 0.0, "states_at_fermi_level_with_spin_orbit_per_eV_per_atom": 0.39, "dimensions_of_bonding": 3, "is_polar": false, "nearest_neighbours_Å": {"Au–In": 2.76, "Au–Sn": 2.86, "Au–Bi": 2.88}, "neighbours": {"Au1": "2 Sn at 2.86 Å, 2 In at 2.88 Å and 2 Bi at 2.88 Å", "Au2": "1 In at 2.76 Å, 4 Sn at 2.88 Å and 1 Bi at 2.96 Å", "In": "6 Au (2 at 2.76 and 4 at 2.88 Å) [octahedron]", "Sn": "6 Au (2 at 2.86 and 4 at 2.88 Å) [octahedron]", "Bi": "6 Au (4 at 2.88 and 2 at 2.96 Å) [octahedron]"}, "shortest_distances_of_other_pairs_Å": {"Au–Au": 3.99}, "lowest_mixture_of_other_formulas": [{"formula": "Au2SnBi", "space_group": "Pmmn", "share_of_atoms": 0.5, "formation_energy_eV_per_atom": -0.075, "structure_is_from": "Alexandria"}, {"formula": "Au2InSn", "space_group": "P2_1/m", "share_of_atoms": 0.5, "formation_energy_eV_per_atom": -0.214, "structure_is_from": "Alexandria"}], "energy_above_that_mixture_meV_per_atom": 58}, "structure": {"cell": {"a": 5.753, "c": 11.435}, "sites": [["Au", "4c", 0, 0.5, 0], ["Au", "4e", 0, 0, 0.2413], ["In", "2a", 0, 0, 0], ["Sn", "4d", 0, 0.5, 0.25], ["Bi", "2b", 0, 0, 0.5]], "relaxed_in": "r²SCAN", "before_relaxation": {"source": "a calculated one from the Alexandria database", "space_group": "I4/mmm", "cell": {"a": 5.847, "c": 11.484}, "sites": [["Au", "4c", 0, 0.5, 0], ["Au", "4e", 0, 0, 0.2436], ["In", "2a", 0, 0, 0], ["Sn", "4d", 0, 0.5, 0.25], ["Bi", "2b", 0, 0, 0.5]]}}, "notes_on_the_results": {"notes": ["The formation energy is relative to fcc Au, tetragonal In, grey Sn and rhombohedral Bi.", "No lower state came from starting with parallel spins."]}, "run_times": {"relaxation_and_ground_state": ["The learned potential PET-MAD, first guess at the structure, which DFT may not use (8 atoms): 15 s on 4 vCPUs (AMD EPYC).", "Our DFT code, r²SCAN single point, 5 runs (8 atoms): from 9 s (200 k-points, light settings) to 15 s (200 k-points, spin-polarised, light settings) on 4 vCPUs (AMD EPYC), summing to 60 s.", "Our DFT code, r²SCAN relaxation (8 atoms, 200 k-points, 4 steps): 16 s on 4 vCPUs (AMD EPYC).", "Our DFT code, r²SCAN single point with band energies (8 atoms, 245 k-points, bands at 105 k-points): 25 s on 4 vCPUs (AMD EPYC).", "Our DFT code, r²SCAN single point with density of states (8 atoms, 5×5×5 k-mesh, 10×10×10 k-mesh for the density of states): 18 s on 4 vCPUs (AMD EPYC).", "Our DFT code, r²SCAN+SOC single point with density of states (8 atoms, 5×5×5 k-mesh, 10×10×10 k-mesh for the density of states): 19 s on 16 vCPUs (AMD EPYC).", "Together these used 14 vCPU-minutes."]}}